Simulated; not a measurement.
{"defect": "a dangling bond on N, backed by two Si", "passivant": "Se in place of the N", "place": "4.4 Å into the amorphous Si₃N₄ from interface 1, Si₃N₄ under SiO₂", "stack": "SiO₂ on Si₃N₄", "series": ["one dangling bond's passivants (at H89, a dangling bond on N, backed by two Si) in a stack of SiO₂ on Si₃N₄, by the passivant", "Se in place of the N on the dangling bonds in a stack of SiO₂ on Si₃N₄"], "model": "The clean cell has 264 atoms and is 11.3 × 11.3 Å in the plane. It repeats 14 Å of amorphous Si₃N₄ and 12 Å of amorphous SiO₂, with no vacuum. The two glasses are one small, fully bonded network, of about 2.8 g/cm³ in the nitride and 2.3 in the oxide. 7% of the nitride's atoms are H, which its band edges and permittivity leave out. The cell is one of 48 networks that were annealed by switching bonds under a model of springs, with 11 H atoms on chosen sorts of site. The learned potential PET-MAD relaxed the lowest, and r²SCAN chose among eight for a low energy, a clean gap and a usual density. The cell was aged until 47 anneals and pushes with PET-MAD proposed nothing that r²SCAN put 0.01 eV lower. r²SCAN then relaxed its atoms and its period. A real interface has many local structures, and this is only one.", "method": "Plane-wave PAW DFT in our DFT code, with waves that fade out about a cutoff of 510 eV and end at 561, the one k-point (¼, ¼, ¼) and 0.01 eV of Gaussian smearing. The meta-GGA r²SCAN and the screened hybrid HSE06 each relaxed all the atoms, at a fixed lattice. The learned potential PET-MAD, which knows no charge, relaxed 11 starts of the bare defect and 14 with the passivant, and proposed their forms. Rough neutral single points, and then the relaxed states' orbitals, suggested which charges could be stable with the Fermi level between about -0.2 and 4.7 eV on HSE06's scale below. No charge past ±4 was tried, nor past ±2 in a cell that differs from the clean one only by an O atom or an added H. r²SCAN relaxed the likeliest forms, and any that were built by rule, with the charge +1, 0 or −1 when bare and +4, +3, +2, +1, 0 or −2 with the passivant. HSE06 relaxed the lowest of them, and further starts. Each charge's lowest state was then solved again with a free spin and a search for lower electronic states. A charge counts only if it stays at the defect, and its periodic images are removed by this study's own solution of Komsa and Pasquarello's model for layered dielectrics. The single points are only of the charges that HSE06 holds. So small a cell can't show a shallow level. A layer's band edges are calculated apart, in the same functional on a k-mesh, and lined up by the potential at its inner atoms. They are the bulk material's, and lack a thin layer's confinement, though a monolayer's are those of the lone sheet. A crystal's have r²SCAN's shift from spin–orbit coupling, which nothing else has, and a glass's lie in the tails of its bands. No energy has vibrations or temperature.", "known_errors": "Against 10 measured activation energies of H₂'s reaction with dangling bonds and of the H's loss, with zero-point terms, HSE06 was 0.35 eV off on average (16% of their size). That missed our marks, but beat predicting no change between like cases. The others' mean misses were: HISS 0.36 eV (17%), r²SCAN 0.39 eV (18%). At the Si and Ge of a channel, its barriers counted from H₂ in the gas were on average 0.33 eV too low (21%), and its energies to free an H atom 0.48 eV too high (18%). Some of the measured barriers count from H₂ dissolved in the oxide, which could move that first error by 0.1 eV (6%) either way. Those are all in Si, SiGe, SiC or SiO₂, and no other material's, passivant's or step's energy was checked. r²SCAN's anharmonic X–H stretches were on average 2.6% from 12 measured ones, some of them on free surfaces. That failed our check, as it did no better between like cases than predicting no change. Against 10 measured levels of dangling bonds at Si and SiC under SiO₂, HSE06 was 0.58 eV off on average (28% of the gap). That failed our check, as it did no better between like cases than predicting no change. On Si its +1/0 levels were on average 0.31 eV too low (28%), and its 0/−1 levels 0.13 eV too high (12%). On SiC those of a C adatom over a second-layer C, which may not be the measured centre, were 2.01 eV too high (62%). Against 46 measured levels of main-group defects in bulk crystals, placed in the middle of such stacks' channels, HSE06 gave a value for 43, and was 0.13 eV off on average (7% of the gap). That missed our marks, but beat predicting no change between like cases. Against 24 measured levels of transition metals placed likewise, HSE06 was 0.18 eV off on average (13% of the gap). That passed our check. Against 9 measured levels in insulators, which are less surely assigned, HSE06 gave a value for 7, and was 0.54 eV off on average (8% of the insulator's calculated gap), mostly too low. That missed our marks, but beat predicting no change between like cases. Against 36 measured valence offsets at insulators, HSE06 was 0.73 eV off on average (36% of their size), mostly too low. That missed our marks, but beat predicting no change between like cases. HSE06's isotropic hyperfine couplings were a median of 22% from 9 measured ones. That missed our marks, but beat predicting no change between like cases. This stack's HSE06 barrier for holes from amorphous Si₃N₄ into amorphous SiO₂, as a mean over its interfaces, is 0.28 eV (11%) under one laboratory's measurement. At the nitride's K centre (a dangling bond on Si with three N behind it), HSE06 had the neutral's spin on that Si, as measured, at 6 of 6 sites, and the measured negative U at 2 of 6 sites (with no value at 1). The mean of its two levels was 1.22 eV too low (27% of the gap). This is no independent check. A 4×4 k-mesh moved r²SCAN's formation energies of seven defects by up to 0.03 eV (about 1%) in a stack on Si that is 12 Å wide, and a Si vacancy's by 0.18 eV (about 5%) in one of 11 Å. The search for forms had one round unless the method says two, and it can miss a lower one, above all in a glass. After one round, a harder search put some charge over 0.1 eV lower in r²SCAN in 18 of 70 random defects, by 0.55 eV on average (19% of those formation energies) and up to 1.3. After two, a third round did so in 8 of 50 others, by 0.47 eV on average (23% of those formation energies) and up to 1.0. A state with fewer than two unpaired electrons had our DFT code's light search for lower electronic states, and its standard one lowered none of 180 such states. In 139 defects, VASP's r²SCAN levels on the same structures differed by 0.02 eV on average (0.8% of the first layer's HSE06 gap). In 73 cases drawn at random, a wider search from another seed found a passivated form over 0.1 eV lower in r²SCAN for 21, by up to 3.44 eV (74% of its binding energy). In 69 cases, VASP's r²SCAN binding energy on the same structures differed by 0.03 eV on average (0.5%).", "notes": ["Where a charge has rebonded, that goes into its binding and reaction energies too.", "Bare: A level within about 1 eV of an edge of amorphous Si₃N₄ may be that of a carrier which the glass traps by itself, beside the defect.", "With the passivant: In HSE06's charge +2 every held start rebonded, so that the defect left the site at which it was made, or spread into the glass. A level to a charge that stayed includes that rearrangement, which needn't be undone when the carrier returns.", "With the passivant: A level within about 1 eV of an edge of amorphous Si₃N₄ may be that of a carrier which the glass traps by itself, beside the defect."], "conventions": "Edges, levels and orbitals count from each functional's own valence edge of amorphous Si₃N₄, where that layer comes nearest to the bare defect. A built-in field makes that edge vary with depth, which moves any energy that changes the charge. A binding energy is what it takes to remove the passivant, and a reaction energy is negative where passivation gives energy off. A solid element has its r²SCAN structure, a dense k-mesh, and no spin unless it's Cr, Mn, Fe, Co or Ni. An energy at an edge or at mid-gap has the Fermi level there in amorphous Si₃N₄, and each defect in its lowest held charge. Atoms keep their numbers in the clean stack, added ones follow those, and z runs across the layers. Each near atom is at its periodic image nearest the defect, so a bond may cross the cell's edge. An IAO charge is an atom's charge in our DFT code's intrinsic atomic orbitals.", "band_edges_eV": {"HSE06": {"amorphous Si₃N₄": {"valence": 0.0, "conduction": 4.44}, "amorphous SiO₂": {"valence": -2.41, "conduction": 5.06}}, "HISS": {"amorphous Si₃N₄": {"valence": 0.0, "conduction": 5.27}, "amorphous SiO₂": {"valence": -2.64, "conduction": 5.91}}, "TASK": {"amorphous Si₃N₄": {"valence": 0.0, "conduction": 4.51}, "amorphous SiO₂": {"valence": -2.35, "conduction": 6.15}}, "r²SCAN": {"amorphous Si₃N₄": {"valence": 0.0, "conduction": 3.55}, "amorphous SiO₂": {"valence": -2.18, "conduction": 4.18}}}, "reaction_energy_at_mid-gap_eV": {"exchanging atoms with trigonal Se and N₂ molecules": {"HSE06": -0.03, "HISS": -0.15, "r²SCAN": 0.33}}, "effect on the gap of amorphous Si₃N₄": {"bare, it has a deep level in the gap; with the passivant, it has a deep level in the gap, with a charge that has rebonded": ["HSE06", "HISS"], "bare, it has a deep level in the gap; with the passivant, it has a deep level in the gap": ["TASK", "r²SCAN"]}, "lowest_held_charges_as_the_Fermi_level_rises_through_that_gap": {"bare": {"HSE06": ["+1", "0", "−1"], "HISS": ["+1", "0", "−1"], "TASK": ["0", "−1"], "r²SCAN": ["0", "−1"]}, "passivated": {"HSE06": ["+2", "+1", "0"], "HISS": ["+2", "+1", "0"], "TASK": ["+1", "0"], "r²SCAN": ["+1", "0"]}}, "charge_transition_levels_eV": {"bare": {"+1/0": {"HSE06": 0.15, "HISS": 0.43, "TASK": -0.31, "r²SCAN": -0.25}, "0/−1": {"HSE06": 1.3, "HISS": 1.84, "TASK": 0.67, "r²SCAN": 0.73}}, "passivated": {"+2/+1": {"HSE06": 0.59, "HISS": 0.89, "TASK": -0.01, "r²SCAN": -0.05}, "+1/0": {"HSE06": 0.76, "HISS": 1.24, "TASK": 0.27, "r²SCAN": 0.21}}}, "agreement_of_the_functionals": {"all_give_the_reaction_with_the_elements_one_sign": false}, "bare_at_mid-gap_in_HSE06": [{"charge": "−1", "net_spin_moment_mu_B": 0, "atoms": [{"atom": "N88", "bonds_angstrom": {"Si151": 1.623, "Si156": 1.628}, "bond_angles_degrees": [124.8], "iao_charge": -1.18, "iao_charge_in_the_clean_stack": -1.05}], "largest_move_of_a_host_atom_angstrom": {"within 5 Å": 0.1, "beyond": 0.03}, "localised_orbitals": [{"eV": 0.49, "spin": "both", "filling": 1.0, "share_on_the_near_atoms": 0.77, "largest_shares": {"N88": 0.4, "N19": 0.14, "N63": 0.08}}, {"eV": 0.92, "spin": "both", "filling": 1.0, "share_on_the_near_atoms": 0.92, "largest_shares": {"N88": 0.57, "N27": 0.09}}], "included_correction_for_periodic_images_eV": 0.14}], "passivated_in_HSE06": [{"charge": "+2", "net_spin_moment_mu_B": 0, "atoms": [{"atom": "Se265", "bonds_angstrom": {"N55": 2.032, "Si151": 2.493}, "bond_angles_degrees": [122.6], "iao_charge": 0.03}, {"atom": "N23", "bonds_angstrom": {"Si127": 1.746, "Si139": 1.751, "Si173": 1.822}, "bond_angles_degrees": [86.1, 111.2, 125.6], "iao_charge": -1.1, "iao_charge_in_the_clean_stack": -1.07}, {"atom": "Si188", "bonds_angstrom": {"N61": 1.651, "N62": 1.658, "N73": 1.677}, "bond_angles_degrees": [110.0, 119.4, 130.1], "iao_charge": 1.58, "iao_charge_in_the_clean_stack": 1.48}, {"atom": "N63", "bonds_angstrom": {"Si156": 1.672, "Si129": 1.746, "Si115": 1.763}, "bond_angles_degrees": [83.1, 125.3, 140.5], "iao_charge": -1.18, "iao_charge_in_the_clean_stack": -1.19}, {"atom": "Si139", "bonds_angstrom": {"N39": 1.705, "N19": 1.709, "N62": 1.734, "N23": 1.751}, "bond_angles_degrees": [91.5, 101.4, 107.0, 112.7, 115.2, 129.6], "iao_charge": 1.51, "iao_charge_in_the_clean_stack": 1.51}], "new_bonds_angstrom": {"N23–Si139": 1.75, "N55–Se265": 2.03, "N63–Si156": 1.67, "Si151–Se265": 2.49}, "broken_bonds_angstrom": {"N23–Si188": 3.06, "N63–Si139": 2.83}, "largest_move_of_a_host_atom_angstrom": {"within 5 Å": 1.46, "beyond": 0.53}, "localised_orbitals": [{"eV": -1.33, "spin": "both", "filling": 1.0, "share_on_the_near_atoms": 0.43, "largest_shares": {"Se265": 0.3}}, {"eV": 2.07, "spin": "both", "filling": 0.0, "share_on_the_near_atoms": 0.89, "largest_shares": {"Se265": 0.41, "N55": 0.2, "Si151": 0.09}}], "included_correction_for_periodic_images_eV": 0.39}, {"charge": "+1", "net_spin_moment_mu_B": 1, "atoms": [{"atom": "Se265", "bonds_angstrom": {"Si151": 2.247}, "iao_charge": -0.21}, {"atom": "N23", "bonds_angstrom": {"Si127": 1.747, "Si139": 1.765, "Si173": 1.823}, "bond_angles_degrees": [86.2, 111.7, 124.0], "iao_charge": -1.1, "iao_charge_in_the_clean_stack": -1.07}, {"atom": "Si188", "bonds_angstrom": {"N62": 1.654, "N61": 1.658, "N73": 1.683}, "bond_angles_degrees": [110.2, 117.8, 131.5], "iao_charge": 1.57, "iao_charge_in_the_clean_stack": 1.48}, {"atom": "N63", "bonds_angstrom": {"Si156": 1.679, "Si129": 1.72, "Si115": 1.729}, "bond_angles_degrees": [84.6, 126.2, 144.9], "iao_charge": -1.2, "iao_charge_in_the_clean_stack": -1.19}, {"atom": "Si139", "bonds_angstrom": {"N19": 1.711, "N39": 1.711, "N62": 1.736, "N23": 1.765}, "bond_angles_degrees": [90.7, 100.3, 106.9, 114.6, 115.4, 129.7], "iao_charge": 1.51, "iao_charge_in_the_clean_stack": 1.51}], "new_bonds_angstrom": {"N23–Si139": 1.76, "N63–Si156": 1.68, "Si151–Se265": 2.25}, "broken_bonds_angstrom": {"N23–Si188": 3.02, "N63–Si139": 2.79}, "largest_move_of_a_host_atom_angstrom": {"within 5 Å": 1.46, "beyond": 0.4}, "hirshfeld_spins": {"Se265": 0.69, "N55": 0.12}, "hyperfine_couplings_MHz": [{"atom": "Se265", "isotope": "Se-77", "isotropic": 80.6, "principal_values": [-288.8, -286.7, 817.3]}, {"atom": "N55", "isotope": "N-14", "isotropic": 33.3, "principal_values": [26.0, 26.1, 47.7]}, {"atom": "Si94", "isotope": "Si-29", "isotropic": -24.2, "principal_values": [-27.6, -22.9, -22.3]}, {"atom": "N33", "isotope": "N-14", "isotropic": 20.2, "principal_values": [18.0, 18.2, 24.5]}], "localised_orbitals": [{"eV": -0.5, "spin": "up", "filling": 1.0, "share_on_the_near_atoms": 0.8, "largest_shares": {"Se265": 0.59}}, {"eV": -0.27, "spin": "up", "filling": 1.0, "share_on_the_near_atoms": 0.75, "largest_shares": {"Se265": 0.39, "N55": 0.21, "N63": 0.09}}, {"eV": -0.23, "spin": "down", "filling": 1.0, "share_on_the_near_atoms": 0.92, "largest_shares": {"Se265": 0.7}}, {"eV": 1.95, "spin": "down", "filling": 0.0, "share_on_the_near_atoms": 0.94, "largest_shares": {"Se265": 0.63, "N55": 0.12}}], "included_correction_for_periodic_images_eV": 0.07}, {"charge": "0", "net_spin_moment_mu_B": 0, "atoms": [{"atom": "Se265", "bonds_angstrom": {"Si151": 2.229, "Si156": 2.245}, "bond_angles_degrees": [98.4], "iao_charge": -0.33}], "new_bonds_angstrom": {"Si151–Se265": 2.23, "Si156–Se265": 2.25}, "largest_move_of_a_host_atom_angstrom": {"within 5 Å": 0.41, "beyond": 0.16}, "localised_orbitals": [{"eV": -0.01, "spin": "both", "filling": 1.0, "share_on_the_near_atoms": 0.78, "largest_shares": {"Se265": 0.44, "N55": 0.09, "N27": 0.07}}], "included_correction_for_periodic_images_eV": 0.0, "near_atoms_angstrom": {"Se265": [0.0, 0.0, 0.0], "Si151": [2.0, 0.83, 0.54], "Si156": [0.65, -1.34, -1.68], "H95": [-0.79, 2.09, 1.48], "N55": [-0.66, -2.44, -1.38], "N33": [1.65, 1.32, 2.19], "N27": [2.34, 1.97, -0.77], "N19": [2.28, -1.87, -1.42], "Si94": [0.42, 2.58, 2.12], "N10": [3.4, -0.17, 0.46], "N84": [0.71, -0.99, -3.3], "Si103": [-0.17, -3.6, -0.21], "N59": [-1.14, -3.43, 1.19], "N4": [-2.6, 1.53, -2.35], "H85": [1.41, -0.3, -3.56], "Si142": [3.64, -0.93, -1.08], "Si150": [-2.16, -2.58, -2.26]}}], "higher_forms_with_the_passivant": {"charge +1": {"r²SCAN": [{"eV_higher": 0.49, "net_spin_moment_mu_B": 1, "new_bonds_angstrom": {"Si151–Se265": 2.29, "Si156–Se265": 2.28}}]}, "charge 0": {"r²SCAN": [{"eV_higher": 0.85, "net_spin_moment_mu_B": 0, "new_bonds_angstrom": {"N23–Si139": 1.77, "N63–Si156": 1.69, "Si151–Se265": 2.12}, "broken_bonds_angstrom": {"N23–Si188": 2.99, "N63–Si139": 2.78}}]}}, "charges_tried_and_not_held_with_the_passivant": {"HSE06": {"+3": "the charge or a change of bonds went elsewhere in the stack"}, "r²SCAN": {"+4": "a hole lay in the stack's own filled states, wholly or in part", "+3": "a hole lay in the stack's own filled states, wholly or in part", "−2": "the charge or a change of bonds went elsewhere in the stack"}}, "run_times": ["r²SCAN relaxation in our DFT code, 7 runs (263 to 264 atoms): 37 to 409 s each on 16 vCPUs (AMD EPYC, AMD EPYC 9755, Intel Xeon, Intel Xeon 6975P-C, Intel Xeon Platinum 8488C).", "search of the defect's forms with the learned potential PET-MAD, 2 runs (263 atoms): 202 to 219 s each on 16 vCPUs (AMD EPYC).", "r²SCAN single point with a search for lower states in our DFT code, 5 runs (263 to 264 atoms): 89 to 1,839 s each on 16 vCPUs (AMD EPYC, Intel Xeon, Intel Xeon 6975P-C).", "r²SCAN rough single points on the proposed forms in our DFT code, 3 runs (263 atoms): 69 to 152 s each on 16 vCPUs (AMD EPYC 9755, Intel Xeon 6975P-C, Intel Xeon Platinum 8488C).", "HSE06 relaxation in our DFT code (264 atoms): 22 s on one H200.", "HSE06 single point with a search for lower states in our DFT code (264 atoms): 29 s on one H200.", "HSE06 relaxation in our DFT code, 5 runs (263 atoms): 678 to 2,493 s each on 16 vCPUs (AMD EPYC 9755, Intel Xeon, Intel Xeon Platinum 8259CL).", "HSE06 single point with a search for lower states in our DFT code, 3 runs (263 atoms): 381 to 1,518 s each on 32 vCPUs (AMD EPYC, Intel Xeon).", "HISS single point with a search for lower states in our DFT code, 3 runs (263 atoms): 845 to 1,786 s each on 32 vCPUs (AMD EPYC, Intel Xeon).", "HISS single point with a search for lower states in our DFT code (264 atoms): 62 s on one H200.", "TASK single point with a search for lower states in our DFT code, 4 runs (263 to 264 atoms): 92 to 956 s each on 16 vCPUs (AMD EPYC, Intel Xeon).", "r²SCAN relaxation in our DFT code, 14 runs (263 to 264 atoms): 11 to 28 s each on one H100.", "r²SCAN single point with a search for lower states in our DFT code, 3 runs (263 atoms): 11 to 15 s each on one H100.", "HSE06 relaxation in our DFT code, 4 runs (263 atoms): 15 to 62 s each on one H100.", "HSE06 single point with a search for lower states in our DFT code, 3 runs (263 atoms): 33 to 39 s each on one H100.", "HISS single point with a search for lower states in our DFT code, 3 runs (263 atoms): 46 to 53 s each on one H100.", "TASK single point with a search for lower states in our DFT code, 3 runs (263 atoms): 11 to 19 s each on one H100."]}